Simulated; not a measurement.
{"formula": "C24H32N6O2S4", "space_group": "P-1", "property": "refractive index and optical absorption", "method": {"name": "r²SCAN+rVV10 by independent particles, moved to HSE06's gap, without excitons, local fields, phonons or spin–orbit coupling", "program": "dft", "known_error": "In our tests on three crystals of molecules or rare-gas atoms the refractive index was 6 to 9% too high, partly because their relaxed cells are denser than the measured ones."}, "notes": ["Local fields, which are strong in a molecule or a molecular ion, would lower the index most along its bonds, and can halve the birefringence, though they hardly changed a carbonate's.", "The onsets rest on HSE06's gap, which is too narrow in such crystals, and leave out excitons, which lower a real edge and so take back much of that error, or reverse it. In our two tests, that gap lay 0.3 and 0.4 eV above the measured edge of absorption.", "The remaining notes are on the crystal's structure and ground state.", "In a crystal of molecules, the gap in r²SCAN+rVV10 was typically 35 to 45% narrower than by G₀W₀ in our tests."], "caution": "The crystal's structure or ground state is in some doubt; see the notes after the results.", "values": {"refractive_index_at_long_wavelengths": 1.89, "electronic_permittivity": 3.59, "refractive_index_at_589_nm": 2.08, "refractive_index_at_589_nm_by_polarisation": {"at 47° from c": 1.76, "at 33° from b": 1.94, "at 33° from a": 2.47}, "birefringence_at_long_wavelengths": 0.362, "birefringence_at_589_nm": 0.712, "abbe_number": null, "onset_of_direct_absorption_at_1_per_μm_eV": 2.73, "onset_above_band_gap_eV": 0.01, "onset_of_direct_absorption_at_10_per_μm_eV": 2.73, "direct_absorption_at_589_nm_per_μm": 0, "efficiency_of_an_ideal_solar_cell_0.5_μm_thick_by_direct_absorption_percent": 7.8}, "structure": {"cell": {"a": 6.011, "b": 9.668, "c": 11.893, "alpha": 97.26, "beta": 93.49, "gamma": 98.08}, "sites": [["C", "2i", 0.0967, 0.2399, 0.1449], ["C", "2i", 0.119, 0.3622, 0.0937], ["C", "2i", 0.0926, 0.0553, 0.5145], ["C", "2i", 0.1762, 0.9941, 0.1585], ["C", "2i", 0.188, 0.1225, 0.0989], ["C", "2i", 0.2332, 0.3685, -0.0041], ["C", "2i", 0.2293, 0.6576, 0.592], ["C", "2i", 0.2974, 0.1288, -0.001], ["C", "2i", 0.3205, 0.251, 0.9477], ["C", "2i", 0.3589, 0.5413, 0.7524], ["C", "2i", 0.3902, 0.3984, 0.3904], ["C", "2i", 0.4005, 0.8631, 0.3162], ["H", "2i", -0.0524, 0.5458, 0.8687], ["H", "2i", -0.0096, 0.765, 0.778], ["H", "2i", 0.0263, 0.9789, 0.2054], ["H", "2i", 0.0934, 0.1529, 0.4776], ["H", "2i", 0.0731, 0.5848, 0.5914], ["H", "2i", 0.2084, 0.7624, 0.6327], ["H", "2i", 0.1814, 0.898, 0.1003], ["H", "2i", 0.2544, 0.4652, 0.9581], ["H", "2i", 0.21, 0.4604, 0.7337], ["H", "2i", 0.3274, 0.6218, 0.8206], ["H", "2i", 0.2664, 0.6654, 0.5044], ["H", "2i", 0.2772, 0.4515, 0.3402], ["H", "2i", 0.4241, 0.2327, 0.5672], ["H", "2i", 0.3612, 0.0365, -0.0404], ["H", "2i", 0.4063, 0.2541, 0.8703], ["H", "2i", 0.5009, 0.4923, 0.7808], ["O", "2i", 0.3307, 0.3496, 0.477], ["N", "2i", 0.2552, 0.0359, 0.5847], ["N", "2i", 0.4095, 0.604, 0.6511], ["N", "2i", 0.4256, 0.1446, 0.6087], ["S", "2i", 0.1898, 0.7302, 0.2829], ["S", "2i", 0.4245, 0.0233, 0.2598]], "relaxed_in": "r²SCAN+rVV10", "starting_structure": "a measured one from the Crystallography Open Database"}, "ground_state": {"method": "r²SCAN+rVV10", "program": "dft", "energy_above_hull_meV_per_atom": 210, "magnetic_order": "none"}, "notes_on_the_results": {"notes": ["Every transition is moved up by 0.67 eV, which makes the least direct gap 2.73 eV, as in HSE06. That is also its band gap.", "The transition across r²SCAN+rVV10's least direct gap, at Γ, is allowed: its Kane energy 2|p|²/m is 2.35 eV, as a mean over polarisations.", "Some polarisation reaches 1 per μm at 2.73 eV, and each has done so by 4.01 eV. But they don't all reach it at once until 4.39 eV.", "Up to 10 eV, the mean ε₂, smoothed by 0.1 eV, has 5 peaks, of which the lowest in energy and the most prominent are 4.4 at 2.8 eV, 0.83 at 3.8 eV, 4.9 at 6.0 eV and 1.6 at 6.8 eV.", "The mean index rises by 0.3567 from 656 to 486 nm, for an Abbe number of 3.0, which doesn't count, since the crystal absorbs at or near those wavelengths.", "Sunlight (AM1.5G) offers 3.7 mA/cm² above the band gap of 2.73 eV, of which a film 500 nm thick on a mirror, with no reflection at its front, absorbs 3.5. With only the radiative loss of a perfect absorber with that gap, a film's efficiency would be 7.8%.", "The remaining notes are on the crystal's structure and ground state.", "The crystal's relaxation moved far from the starting structure.", "Its volume ends 8% smaller and its cell's b ends 6% shorter than in the measured structure from which it began. The calculation leaves out thermal and zero-point expansion."]}, "run_times": {"this_property": ["HSE06 single point with band energies (68 atoms, 16 k-points, bands at 4 k-points): 30 s on 32 vCPUs (Intel Xeon).", "r²SCAN+rVV10 single point with independent-particle optics (68 atoms, 30 k-points, 261 bands, k·p interpolation between the k-points): 39 s on 16 vCPUs (AMD EPYC).", "r²SCAN+rVV10 single point with independent-particle optics (68 atoms, 30 k-points, 1 k-point for the optics, 88 empty bands): 35 s on 16 vCPUs (AMD EPYC).", "Together these used 36 vCPU-minutes."]}}